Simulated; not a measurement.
{"formula": "C30H14CuF8O4", "space_group": "P-1", "property": "electric field gradients and quadrupole couplings", "method": {"name": "r²SCAN+rVV10", "program": "dft", "known_error": "In our tests on 74 crystals, none a known magnet or with a U, 83 quadrupole couplings lay typically 10% from the measured ones, but small ones can be far off, and in four salts with nearly degenerate d orbitals Fe's Mössbauer splittings were mostly 1.6 to 3 times too large."}, "notes": ["The gradients are for atoms at rest. Vzz is the tensor's principal value of largest size. A coupling is the size of eQVzz/h, for the isotope's tabulated quadrupole moment Q (Stone, IAEA, INDC(NDS)-0833, 2021). A site's number counts its element's sites in the structure's order.", "The gradients are those of the magnetic state, whose order, uneven filling of the orbitals or slight distortion can give a site a gradient or an asymmetry that the structure's symmetry forbids. Where it makes a site's atoms differ, the largest is given. An NQR line leaves out the hyperfine field of that order, which would split it.", "Our tests had no ²H. Where water or a CH₃, NH₃ or NH₄ group turns, a measured coupling is an average, and can be far smaller.", "The remaining notes are on the crystal's structure and ground state.", "Without a U, the gap in r²SCAN+rVV10 of a compound with moments on an open d shell can be several times too narrow.", "r²SCAN+rVV10 can choose the wrong magnetic order, or give one to a crystal that really has none."], "caution": "Some of these results are doubtful; see the notes after them.", "values": {"sites": {"Cu": {"Vzz_1e21_V_per_m2": 4.0, "asymmetry": 0.74, "Vzz_axis": "at 47° to its shortest bond (to O)", "isotope": "63Cu", "quadrupole_coupling_size_MHz": 21.3, "highest_NQR_line_MHz": 11.6}, "H1": {"Vzz_1e21_V_per_m2": 2.85, "asymmetry": 0.05, "isotope": "2H", "quadrupole_coupling_size_MHz": 0.197, "highest_NQR_line_MHz": 0.15}, "H2": {"Vzz_1e21_V_per_m2": 2.89, "asymmetry": 0.07, "isotope": "2H", "quadrupole_coupling_size_MHz": 0.2, "highest_NQR_line_MHz": 0.154}, "H3": {"Vzz_1e21_V_per_m2": 2.74, "asymmetry": 0.06, "isotope": "2H", "quadrupole_coupling_size_MHz": 0.19, "highest_NQR_line_MHz": 0.145}, "H4": {"Vzz_1e21_V_per_m2": 2.92, "asymmetry": 0.07, "isotope": "2H", "quadrupole_coupling_size_MHz": 0.202, "highest_NQR_line_MHz": 0.155}, "H5": {"Vzz_1e21_V_per_m2": 2.89, "asymmetry": 0.07, "isotope": "2H", "quadrupole_coupling_size_MHz": 0.2, "highest_NQR_line_MHz": 0.153}, "H6": {"Vzz_1e21_V_per_m2": 2.97, "asymmetry": 0.13, "isotope": "2H", "quadrupole_coupling_size_MHz": 0.205, "highest_NQR_line_MHz": 0.16}, "H7": {"Vzz_1e21_V_per_m2": 2.88, "asymmetry": 0.07, "isotope": "2H", "quadrupole_coupling_size_MHz": 0.199, "highest_NQR_line_MHz": 0.153}, "C1": {"Vzz_1e21_V_per_m2": 3.29, "asymmetry": 0.05}, "C2": {"Vzz_1e21_V_per_m2": 0.95, "asymmetry": 0.5}, "C3": {"Vzz_1e21_V_per_m2": -4.15, "asymmetry": 0.81}, "C4": {"Vzz_1e21_V_per_m2": 3.53, "asymmetry": 0.71}, "C5": {"Vzz_1e21_V_per_m2": 1.98, "asymmetry": 0.33}, "C6": {"Vzz_1e21_V_per_m2": 2.05, "asymmetry": 0.3}, "C7": {"Vzz_1e21_V_per_m2": -4.21, "asymmetry": 0.92}, "C8": {"Vzz_1e21_V_per_m2": -0.28, "asymmetry": 0.71}, "C9": {"Vzz_1e21_V_per_m2": 3.56, "asymmetry": 0.73}, "C10": {"Vzz_1e21_V_per_m2": 1.88, "asymmetry": 0.35}, "C11": {"Vzz_1e21_V_per_m2": 3.55, "asymmetry": 0.21}, "C12": {"Vzz_1e21_V_per_m2": -4.19, "asymmetry": 0.91}, "C13": {"Vzz_1e21_V_per_m2": -4.1, "asymmetry": 0.76}, "C14": {"Vzz_1e21_V_per_m2": 0.86, "asymmetry": 0.72}, "C15": {"Vzz_1e21_V_per_m2": 2.02, "asymmetry": 0.36}, "O1": {"Vzz_1e21_V_per_m2": -11.1, "asymmetry": 0.84, "isotope": "17O", "quadrupole_coupling_size_MHz": 6.9, "highest_NQR_line_MHz": 1.87}, "O2": {"Vzz_1e21_V_per_m2": -11.2, "asymmetry": 0.81, "isotope": "17O", "quadrupole_coupling_size_MHz": 6.95, "highest_NQR_line_MHz": 1.9}, "F1": {"Vzz_1e21_V_per_m2": 27.5, "asymmetry": 0.17}, "F2": {"Vzz_1e21_V_per_m2": 27.7, "asymmetry": 0.2}, "F3": {"Vzz_1e21_V_per_m2": 27.6, "asymmetry": 0.16}, "F4": {"Vzz_1e21_V_per_m2": 27.3, "asymmetry": 0.18}}}, "structure": {"cell": {"a": 7.075, "b": 7.113, "c": 12.154, "alpha": 97.98, "beta": 101.33, "gamma": 96.56}, "sites": [["Cu", "1a", 0, 0, 0], ["H", "2i", 0.003, 0.3714, 0.652], ["H", "2i", 0.151, 0.3772, 0.9228], ["H", "2i", 0.2136, 0.6777, 0.8431], ["H", "2i", 0.2833, 0.7921, 0.4995], ["H", "2i", 0.3357, 0.3938, 0.6106], ["H", "2i", 0.3236, 0.9017, 0.3218], ["H", "2i", 0.4869, 0.2572, 0.2324], ["C", "2i", 0.0233, 0.3088, 0.5694], ["C", "2i", 0.0758, 0.1466, 0.3545], ["C", "2i", 0.1079, 0.8588, 0.6192], ["C", "2i", 0.1031, 0.0526, 0.2426], ["C", "2i", 0.1369, 0.7815, 0.5141], ["C", "2i", 0.2092, 0.3208, 0.5476], ["C", "2i", 0.2304, 0.2394, 0.4418], ["C", "2i", 0.2391, 0.9244, 0.2417], ["C", "2i", 0.2704, 0.823, 0.1417], ["C", "2i", 0.2797, 0.4081, 0.8888], ["C", "2i", 0.3152, 0.5746, 0.8435], ["C", "2i", 0.3901, 0.5207, 0.1961], ["C", "2i", 0.4159, 0.2831, 0.8931], ["C", "2i", 0.4167, 0.6876, 0.1502], ["C", "2i", 0.4823, 0.6128, 0.8016], ["O", "2i", -0.0032, 0.0946, 0.155], ["O", "2i", 0.1841, 0.8329, 0.041], ["F", "2i", 0.2291, 0.487, 0.2386], ["F", "2i", 0.2631, 0.9506, 0.6983], ["F", "2i", 0.3869, 0.1252, 0.9397], ["F", "2i", 0.4118, 0.2533, 0.4212]], "relaxed_in": "r²SCAN+rVV10", "starting_structure": "a measured one from the Crystallography Open Database"}, "ground_state": {"method": "r²SCAN+rVV10", "program": "dft", "energy_above_hull_meV_per_atom": 321, "magnetic_order": "ferromagnetic", "kind_of_order_is_decided_in_this_method": false}, "notes_on_the_results": {"notes": ["By Löwdin's projections, Cu's d orbitals hold 9.29 electrons, and dxy + dx²−y² − (dxz + dyz)/2 − dz² is +0.30, with z along the axis of Vzz. These counts move charge from anions to cations, so they compare only between sites with like neighbours, and to about 0.03 electron. A positive imbalance makes Vzz more positive, but uneven p orbitals, which aren't counted, often outweigh it.", "Where the asymmetry is near 1, Vzz's sign and axis say little.", "The remaining notes are on the crystal's structure and ground state.", "The magnetic order is undecided, since the lowest states are too close to rank with confidence. The spins lie 7.1 Å or more apart and hardly couple, so they would be paramagnetic at all but the lowest temperatures."]}, "run_times": {"this_property": ["r²SCAN+rVV10 single point with electric field gradients (57 atoms, 90 k-points, spin-polarised): 3.4 min on 16 vCPUs (Intel Xeon).", "r²SCAN+rVV10 single point (57 atoms, 90 k-points, spin-polarised): 3.0 min on 16 vCPUs (Intel Xeon).", "Together these used 1.7 vCPU-hours."]}}